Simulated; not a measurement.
{"formula": "FrBiCdCl6", "space_group": "P312", "property": "Bader charges", "method": {"name": "r²SCAN+rVV10, with Bader's analysis of the density", "program": "our DFT code", "known_error": "In our tests on over 100 crystals, our DFT code's and VASP's mean charges of an element differed by 0.01 e in the median, and by about 0.3 e at most, in perchlorates, where our DFT code's match a calculation with all the electrons."}, "notes": ["A Bader charge is not an oxidation state: in a salt it's usually smaller, and in an alloy it also counts how the atoms share the space.", "Our own script averages the atoms' charges, and gives any maximum of the density on a bond between two like atoms of a non-metal or metalloid to those atoms.", "The values leave out spin–orbit coupling.", "The remaining notes are on the crystal's structure and ground state.", "Nearly all the compounds of Fr from which the hull is built are copies of like elements' compounds, so a missing competing phase is likelier than usual.", "Without spin–orbit coupling, the gap in r²SCAN+rVV10 of a compound of Pb, Bi or Po can be far wider than the real one, as it is in PbTe and Bi₂Te₃.", "With spin–orbit coupling a gap in r²SCAN+rVV10 is usually too narrow, so it needn't be nearer the real one than the gap without."], "structure": {"cell": {"a": 6.946, "c": 7.792}, "sites": [["Fr", "1a", 0, 0, 0], ["Bi", "1d", "1/3", "2/3", 0.5], ["Cd", "1f", "2/3", "1/3", 0.5], ["Cl", "6l", 0.3796, 0.0094, 0.6985]], "relaxed_in": "r²SCAN+rVV10", "starting_structure": "a guess, made by putting other elements into another crystal's structure, with its cell estimated from like compounds, by learned potentials and a fit to DFT's volumes"}, "values": {"mean_charges_e": {"Fr": 0.91, "Bi": 1.76, "Cd": 1.23, "Cl": -0.65}, "mean_basin_volumes_Å3": {"Fr": 44.4, "Bi": 20.4, "Cd": 15.9, "Cl": 34.3}}, "ground_state": {"method": "r²SCAN+rVV10", "program": "our DFT code", "energy_above_hull_meV_per_atom": 40, "magnetic_order": "none"}, "notes_on_the_results": {"notes": ["The basins leave out 12% of the cell, where the density is under 0.001 electrons per bohr³."]}, "run_times": {"this_property": ["Our DFT code, r²SCAN+rVV10 single point with Bader charges (9 atoms, 150 k-points): 62 s on 4 vCPUs (Intel Xeon)."]}}